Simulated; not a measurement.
{"formula": "Na2MnCr2Se6", "space_group": "C2/m", "property": "effective masses", "method": {"name": "r²SCAN without spin–orbit coupling or phonons, as the bare bands' conductivity masses, averaged over each edge's carriers at 300 K", "program": "The DFT code and BoltzTraP2 26.3.1", "known_error": "We have no test on magnets, whose masses depend strongly on the functional."}, "notes": ["A carrier's mass is the harmonic mean over directions.", "The distance to the next band is the least at one k-point, among the states within 0.1 eV of the edge.", "A density-of-states mass is that of one band with both spins which would hold as many carriers.", "The moments are held in their order, which a real crystal may have lost at 300 K. Another order, even of nearly the same energy, can halve or double a heavy mass.", "Coordinates of k are in the reciprocal axes of the conventional cell.", "The remaining notes are on the crystal's structure and ground state.", "r²SCAN can choose the wrong magnetic order, or give one to a crystal that really has none."], "caution": "Some of these results are doubtful; see the notes after them.", "values": {"electron_mass_mₑ": 1.1, "electron_masses_by_direction_mₑ": {"at 7° from [101]": 0.76, "along [10−1]": 1.3, "along b": 1.6}, "electron_density_of_states_mass_mₑ": 1.6, "effective_density_of_conduction_states_at_300_K_per_cm3": 4.9e+19, "conduction_bottom_at": "near k = (0.28, 0.7, 0.25)", "distance_to_the_next_conduction_band_of_its_spin_eV": 0.27, "distance_to_the_conduction_bottom_of_the_other_spin_eV": 0.9, "hole_mass_mₑ": 1.7, "hole_masses_by_direction_mₑ": {"along b": 1.1, "along a": 1.1, "normal to the ab plane": 18}, "hole_density_of_states_mass_mₑ": 2.2, "effective_density_of_valence_states_at_300_K_per_cm3": 8.2e+19, "valence_top_at": "Γ", "distance_to_the_next_valence_band_of_its_spin_eV": 0.0, "distance_to_the_valence_top_of_the_other_spin_eV": 0.14}, "structure": {"cell": {"a": 6.389, "b": 11.05, "c": 7.239, "beta": 106.98}, "sites": [["Na", "4g", 0, 0.1656, 0], ["Mn", "2c", 0, 0, 0.5], ["Cr", "4h", 0, 0.3323, 0.5], ["Se", "4i", 0.2633, 0, 0.3011], ["Se", "8j", 0.2307, 0.1645, 0.6985]], "relaxed_in": "r²SCAN", "starting_structure": "a calculated one, made by putting other elements into a structure from the Materials Project or the Crystallography Open Database and relaxing it with the learned potential PET-OMat"}, "ground_state": {"method": "r²SCAN", "program": "dft", "energy_above_hull_meV_per_atom": 3, "magnetic_order": "ferromagnetic", "kind_of_order_is_decided_in_this_method": false}, "notes_on_the_results": {"notes": ["The real crystal may be a metal, without these band edges.", "The remaining notes are on the crystal's structure and ground state.", "The magnetic order is undecided, since the lowest states are too close to rank with confidence.", "The gap depends on the order: in r²SCAN and on the same k-points, another state, with opposed spins and no net moment, has a gap that is 0.14 eV wider.", "Calculated moments can open a gap as narrow as this crystal's in one that is really a metal, as r²SCAN's do in TaSe₂, though a real gap may also be wider."]}, "run_times": {"this_property": ["r²SCAN single point with band energies, 6 runs (11 atoms, 192 k-points, spin-polarised): from 21 s (bands at 1 k-point) to 78 s (bands at 320 k-points) on 16 vCPUs, summing to 4.6 min.", "BoltzTraP2, band interpolation and Boltzmann transport (11 atoms, 6 bands, 577 irreducible k-points): 9 s on 4 vCPUs (AMD EPYC).", "Together these used 75 vCPU-minutes."]}}